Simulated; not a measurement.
{"material": "amorphous SiO₂/largely crystalline HfO₂ with an oxide layer of 50% B and 50% In", "family": "dipole layers between amorphous silica and largely crystalline hafnia", "design": {"dopant": "B", "codopant": "In", "share": 50}, "added_cations_1e14_per_cm2": {"B": 3.63, "In": 3.63}, "method": "Learned potentials made this structure. NEP89 quenched the two films, and PET-MAD relaxed them, and then, with every mass set to 25 u, melted the middle of the stack at 5000 K, held it at 3200 K for 4.5 ps, cooled it to 1400 K in 9 ps and then to 100 K, and relaxed it. r²SCAN at 500 eV (PAW, Γ point, dipole correction) then relaxed it for up to 12 steps, towards 0.12 eV/Å. Atoms tagged 0 stayed where the potentials put them, and those tagged 2 moved as one body. The undoped stacks' and crystalline oxides' values were calculated beforehand in the DFT code, with the same PAW files. A threshold shift is the vacuum step of a blank, which is the same stack with a layer of HfO₂, less this stack's.", "check_against_measurements": "This method missed its check: for six elements, differences between mean shifts were 0.32 V off, where 0.25 was allowed and predicting no change gives 0.44. That supports a large change's direction, and not its size. The other quantities are unchecked. No measured shift was compared for B. No measured shift was compared for In.", "limits": "There is no silicon channel, gate metal or fixed charge, and the layer was put at the interface by hand. The potentials have no explicit long-range electrostatics. PET-MAD's energies favour large dipoles more than r²SCAN's do, so it probably exaggerates differences between layers. The slab's free faces can set its gap. The melt's height is fixed by an assumed volume for each oxide, which the added thickness mostly repeats.", "note": "This is one small glass. Its step scatters from glass to glass by 0.6 to 1.2 V, depending on the layer, so only the mean of many is a prediction. A state's shares are as the DFT code divides it among the atoms, and another division would give other shares.", "zero_of_the_shifts": "The blank only adds HfO₂ to HfO₂, which should shift nothing, yet its vacuum step lies 0.26 ± 0.05 V from that of the stack with no layer, for an unknown cause. So the zero of these shifts is unsure by about that much, and those from the blank were mostly more negative than the measured ones. This layer's mean shift is negative from the blank and positive from the stack with no layer, so the calculation doesn't show which way it moves a threshold.", "threshold_shift_of_all_cells_V": {"mean": -0.071, "standard_error": 0.074, "cells": 126, "mean_from_the_stack_with_no_layer": 0.189}, "r2SCAN": {"vacuum_step_hafnia_less_silica_eV": -2.294, "slab_gap_eV": 3.43, "highest_filled_state_shares": {"O": 0.95, "Si": 0.03, "Hf": 0.0, "In": 0.02, "B": 0.0}, "lowest_empty_state_shares": {"O": 0.41, "Si": 0.0, "Hf": 0.57, "In": 0.01, "B": 0.01}, "threshold_shift_V": 0.675, "largest_force_left_eV_per_angstrom": 0.544, "dopants": {"B": {"effective_coordination_number": 2.98, "oxygen_bond_angstrom": 1.372, "share_of_its_oxygens_on_Si": 0.25, "share_of_its_oxygens_on_Hf": 0.75}, "In": {"effective_coordination_number": 4.26, "oxygen_bond_angstrom": 2.091, "share_of_its_oxygens_on_Si": 0.67, "share_of_its_oxygens_on_Hf": 0.44}}, "Si_O_Si_bridges": 41, "oxygens_on_one_Si": 15, "O_O_bonds": 0}, "structure_from_the_learned_potentials": {"cell_angstrom": [10.5, 10.5, 29.0], "elements": "O O O O O O Si Si O Si Si O Si Si O O O Si O O O O O Si O Si O O O O O O Si O O Si Si Si O Si O O O O Si O O O Si O O Si Si Si O Si O O O Si O Si O O O Si O O O Si O O O Hf O Hf O O Hf O O O O O Hf Hf O O O O O O Hf O Hf O O O O Hf O O O O O O Hf Hf Hf Hf O O Hf O O O Hf Hf O O O Hf O O O Hf Hf Hf O Hf O O O Hf Hf O O Hf O O O O O Hf O In O O B B B In B O O O O O In O In O O O", "tags": "01001011010111000000111110000110010111011001010100001110001000111111111121122112221212221211211211112221111212112222212221212222212112111211211111111111111111111111", "positions_angstrom": [[6.141, 8.973, 7.446], [10.459, 4.712, 11.946], [9.391, 1.949, 9.206], [10.166, 5.298, 6.4], [0.737, 7.887, 10.142], [6.963, 2.756, 8.559], [8.344, 3.221, 9.318], [0.756, 9.96, 14.366], [1.742, 6.793, 5.628], [4.407, 8.512, 10.519], [8.683, 5.002, 7.006], [8.84, 0.249, 11.251], [9.083, 3.862, 12.211], [4.947, 0.042, 16.898], [5.403, 3.307, 6.601], [3.148, 7.397, 7.805], [1.824, 9.548, 8.129], [3.17, 6.574, 6.4], [3.683, 3.306, 8.579], [4.172, 9.455, 9.196], [3.276, 8.756, 11.672], [9.535, 2.338, 12.707], [8.234, 7.812, 12.106], [3.438, 3.39, 10.182], [4.225, 6.928, 10.206], [0.199, 6.823, 6.15], [8.494, 9.266, 6.722], [4.538, 7.1, 5.672], [6.724, 8.22, 5.151], [3.276, 1.961, 10.855], [1.437, 10.349, 18.122], [7.877, 6.436, 6.785], [0.592, 8.653, 8.716], [2.076, 4.242, 10.511], [10.077, 9.801, 9.2], [9.025, 0.43, 9.64], [2.512, 7.776, 12.716], [6.051, 1.338, 14.278], [7.638, 0.006, 8.96], [6.735, 7.425, 11.786], [5.703, 9.336, 17.75], [3.407, 5.007, 6.652], [8.854, 4.558, 8.58], [2.152, 6.291, 12.176], [5.357, 8.448, 6.089], [8.155, 4.733, 13.15], [4.016, 9.436, 6.431], [5.732, 7.986, 15.542], [8.147, 7.855, 5.94], [7.968, 3.675, 6.321], [6.979, 1.038, 6.613], [7.304, 10.127, 7.434], [4.963, 7.133, 14.429], [5.24, 5.677, 10.071], [7.508, 0.872, 13.617], [4.506, 4.257, 7.568], [0.11, 7.644, 7.552], [5.345, 5.358, 8.481], [5.844, 6.97, 13.093], [3.329, 9.028, 7.88], [9.567, 7.525, 5.172], [6.842, 2.643, 6.949], [8.21, 3.561, 10.866], [9.895, 10.163, 13.35], [4.956, 1.155, 13.151], [8.886, 0.856, 12.808], [4.655, 4.337, 10.779], [3.399, 10.069, 16.784], [5.905, 8.686, 11.118], [1.569, 4.812, 11.918], [6.634, 6.172, 10.726], [3.438, 7.656, 14.081], [10.417, 3.666, 23.847], [5.193, 9.171, 19.717], [0.298, 7.85, 19.716], [10.415, 10.356, 22.322], [5.166, 9.238, 22.034], [7.069, 5.09, 20.234], [5.313, 5.902, 19.589], [5.165, 6.516, 21.835], [5.166, 3.986, 22.025], [6.914, 3.667, 23.845], [5.012, 3.859, 18.858], [8.665, 9.241, 22.029], [5.282, 2.017, 19.75], [6.915, 5.105, 22.315], [10.418, 6.472, 23.787], [10.413, 1.223, 23.799], [10.126, 2.473, 19.958], [1.664, 9.236, 22.03], [3.168, 2.474, 19.928], [3.268, 5.239, 20.146], [1.665, 7.764, 23.419], [8.406, 8.726, 16.176], [0.063, 2.377, 16.424], [8.666, 3.991, 22.033], [2.136, 3.789, 13.154], [6.071, 2.811, 14.907], [10.113, 5.368, 20.237], [7.048, 7.827, 17.071], [5.173, 1.265, 21.838], [8.665, 6.519, 21.832], [3.412, 8.912, 23.849], [3.926, 7.618, 19.765], [3.675, 10.405, 20.177], [1.486, 2.694, 18.057], [8.823, 3.926, 19.653], [1.665, 2.517, 23.424], [8.927, 7.413, 19.874], [5.165, 7.765, 23.422], [1.681, 3.145, 15.402], [6.588, 7.569, 19.446], [10.418, 5.103, 22.316], [3.416, 6.47, 23.791], [1.67, 6.514, 21.833], [10.414, 8.914, 23.846], [3.415, 10.35, 22.321], [1.493, 6.849, 16.175], [6.915, 6.473, 23.79], [6.916, 8.914, 23.848], [8.666, 1.271, 21.838], [1.388, 1.354, 19.642], [1.667, 3.984, 22.029], [9.436, 4.304, 17.755], [3.417, 3.664, 23.846], [3.416, 5.102, 22.316], [8.665, 7.769, 23.417], [5.167, 2.519, 23.42], [3.418, 1.222, 23.79], [8.664, 0.728, 19.612], [1.662, 1.264, 21.841], [6.862, 5.648, 16.306], [10.193, 6.208, 16.475], [6.916, 10.357, 22.323], [2.99, 3.944, 18.559], [10.45, 0.02, 20.3], [6.704, 10.497, 20.227], [8.666, 2.518, 23.424], [8.642, 9.202, 18.859], [9.39, 1.169, 17.794], [6.92, 1.224, 23.798], [2.044, 0.226, 13.811], [5.026, 1.241, 17.986], [2.022, 6.951, 19.554], [7.339, 2.421, 19.617], [10.033, 8.52, 11.681], [5.691, 0.326, 15.534], [4.72, 5.684, 15.23], [5.48, 5.739, 16.379], [2.385, 9.546, 17.546], [9.428, 5.624, 17.42], [7.54, 4.158, 14.959], [1.875, 4.132, 14.528], [9.212, 3.161, 15.409], [1.969, 5.678, 17.941], [1.082, 8.451, 13.116], [0.826, 8.719, 15.546], [0.178, 0.558, 15.551], [3.05, 1.616, 12.82], [8.566, 6.476, 18.128], [9.934, 9.717, 17.09], [4.959, 6.094, 17.592], [2.273, 8.164, 17.703], [1.843, 5.454, 14.847]]}, "structure_after_r2SCAN": {"cell_angstrom": [10.5, 10.5, 29.0], "elements": "O O O O O O Si Si O Si Si O Si Si O O O Si O O O O O Si O Si O O O O O O Si O O Si Si Si O Si O O O O Si O O O Si O O Si Si Si O Si O O O Si O Si O O O Si O O O Si O O O Hf O Hf O O Hf O O O O O Hf Hf O O O O O O Hf O Hf O O O O Hf O O O O O O Hf Hf Hf Hf O O Hf O O O Hf Hf O O O Hf O O O Hf Hf Hf O Hf O O O Hf Hf O O Hf O O O O O Hf O In O O B B B In B O O O O O In O In O O O", "tags": "01001011010111000000111110000110010111011001010100001110001000111111111121122112221212221211211211112221111212112222212221212222212112111211211111111111111111111111", "positions_angstrom": [[6.141, 8.973, 7.446], [10.507, 4.837, 11.865], [9.391, 1.949, 9.206], [10.166, 5.298, 6.4], [0.78, 7.898, 10.141], [6.963, 2.756, 8.559], [8.349, 3.22, 9.315], [1.041, 10.042, 14.192], [1.742, 6.793, 5.628], [4.519, 8.529, 10.49], [8.683, 5.002, 7.006], [8.851, 0.284, 11.238], [9.183, 3.907, 12.154], [5.239, 0.282, 16.808], [5.403, 3.307, 6.601], [3.148, 7.397, 7.805], [1.824, 9.548, 8.129], [3.17, 6.574, 6.4], [3.683, 3.306, 8.579], [4.172, 9.455, 9.196], [3.484, 8.783, 11.722], [9.76, 2.407, 12.598], [8.32, 7.805, 12.119], [3.499, 3.418, 10.201], [4.305, 6.953, 10.199], [0.199, 6.823, 6.15], [8.494, 9.266, 6.722], [4.538, 7.1, 5.672], [6.724, 8.22, 5.151], [3.39, 2.054, 11.006], [1.748, 10.633, 17.975], [7.877, 6.436, 6.785], [0.592, 8.653, 8.716], [2.146, 4.32, 10.456], [10.077, 9.801, 9.2], [9.027, 0.433, 9.629], [2.649, 7.828, 12.704], [6.466, 1.73, 14.436], [7.638, 0.006, 8.96], [6.831, 7.444, 11.707], [6.014, 9.561, 17.62], [3.407, 5.007, 6.652], [8.854, 4.558, 8.58], [2.227, 6.378, 12.154], [5.357, 8.448, 6.089], [8.234, 4.658, 13.171], [4.016, 9.436, 6.431], [5.94, 8.213, 15.33], [8.147, 7.855, 5.94], [7.968, 3.675, 6.321], [6.979, 1.038, 6.613], [7.304, 10.127, 7.434], [5.127, 7.228, 14.369], [5.305, 5.69, 10.06], [7.722, 1.06, 13.587], [4.506, 4.257, 7.568], [0.11, 7.644, 7.552], [5.345, 5.358, 8.481], [5.848, 7.012, 12.963], [3.329, 9.028, 7.88], [9.567, 7.525, 5.172], [6.842, 2.643, 6.949], [8.248, 3.577, 10.863], [10.118, 10.259, 13.226], [5.281, 2.134, 13.458], [9.069, 0.951, 12.737], [4.72, 4.37, 10.783], [3.7, 10.322, 16.681], [6.046, 8.716, 11.006], [1.618, 4.916, 11.837], [6.728, 6.187, 10.661], [3.517, 7.643, 14.141], [10.798, 4.006, 23.726], [5.549, 9.51, 19.61], [0.642, 8.17, 19.624], [10.797, 10.697, 22.201], [5.547, 9.578, 21.914], [7.448, 5.432, 20.123], [5.707, 6.271, 19.511], [5.546, 6.856, 21.715], [5.548, 4.327, 21.905], [7.295, 4.007, 23.724], [5.403, 4.182, 18.7], [9.047, 9.582, 21.908], [5.687, 2.323, 19.63], [7.297, 5.445, 22.195], [10.799, 6.813, 23.666], [10.795, 1.563, 23.678], [10.516, 2.789, 19.764], [2.046, 9.577, 21.909], [3.57, 2.799, 19.85], [3.674, 5.565, 20.043], [2.046, 8.104, 23.298], [8.668, 9.101, 15.952], [0.715, 2.453, 16.257], [9.048, 4.332, 21.912], [2.231, 3.954, 13.064], [6.949, 2.857, 15.478], [10.512, 5.668, 20.096], [7.333, 8.14, 16.804], [5.554, 1.606, 21.717], [9.047, 6.859, 21.712], [3.794, 9.253, 23.728], [4.268, 7.958, 19.639], [3.989, 10.738, 20.076], [1.937, 2.954, 17.913], [9.189, 4.256, 19.543], [2.047, 2.858, 23.303], [9.236, 7.836, 19.767], [5.546, 8.106, 23.301], [2.414, 3.03, 15.157], [6.948, 7.978, 19.575], [10.799, 5.443, 22.195], [3.797, 6.81, 23.67], [2.051, 6.854, 21.712], [10.795, 9.254, 23.725], [3.797, 10.691, 22.2], [1.893, 7.034, 16.058], [7.296, 6.813, 23.669], [7.297, 9.255, 23.727], [9.048, 1.611, 21.717], [1.807, 1.631, 19.526], [2.049, 4.325, 21.908], [9.425, 4.742, 17.617], [3.798, 4.004, 23.725], [3.798, 5.443, 22.195], [9.046, 8.109, 23.297], [5.548, 2.859, 23.299], [3.799, 1.562, 23.67], [9.068, 1.091, 19.434], [2.043, 1.604, 21.72], [7.328, 5.999, 16.023], [10.562, 6.557, 16.478], [7.297, 10.697, 22.202], [3.41, 4.238, 18.471], [10.831, 0.361, 20.182], [7.059, 10.872, 20.096], [9.047, 2.859, 23.304], [9.007, 9.594, 18.733], [9.812, 1.471, 17.601], [7.301, 1.564, 23.677], [2.367, 0.22, 13.606], [5.362, 1.465, 17.912], [2.363, 7.255, 19.449], [7.724, 2.756, 19.483], [10.109, 8.553, 11.684], [5.922, 0.516, 15.415], [5.021, 5.842, 15.294], [5.975, 5.996, 16.277], [2.681, 9.798, 17.421], [9.654, 6.057, 17.328], [8.29, 4.313, 15.154], [2.241, 4.177, 14.459], [10.219, 3.695, 15.269], [2.402, 5.959, 17.846], [1.227, 8.517, 13.099], [1.128, 8.91, 15.482], [0.505, 0.732, 15.31], [3.34, 1.889, 13.04], [8.84, 6.986, 17.993], [10.25, 9.947, 16.926], [5.636, 6.505, 17.519], [2.583, 8.423, 17.592], [2.134, 5.418, 14.975]]}, "run_times": ["melt and quench of 2 cells with the learned potential PET-MAD, 64 runs (164 atoms): 2,041 to 6,182 s each on 4 vCPUs (AMD EPYC, Intel Xeon).", "r²SCAN relaxation, 128 runs (164 atoms): 115 to 1,090 s each on 16 vCPUs (AMD EPYC, Intel Xeon).", "HSE06 single point, 4 runs (164 atoms): 442 to 849 s each on 16 vCPUs (AMD EPYC, Intel Xeon)."]}